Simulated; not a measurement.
{"formula": "KPrSeS", "space_group": "R3m", "property": "band gap", "method": {"name": "HSE06, without phonons or spin–orbit coupling", "program": "our DFT code", "known_error": "In our tests on six semiconductors with 4f electrons in the core, HSE06's gap was narrower than the measured one, mostly an edge of absorption, by 0.35 eV on average and by up to 0.6."}, "notes": ["Real 4f levels can lie within the gap, and absorb light below it.", "Coordinates of k are in the reciprocal axes of the conventional cell.", "The remaining notes are on the crystal's structure and ground state.", "Pr is calculated as trivalent, with its 4f electrons held in the core, so their moment and levels are left out. Its PAW file is pslibrary's, regenerated with an added f projector that was set by agreement with VASP."], "values": {"band_gap_eV": 2.79, "gap_type": "indirect", "valence_top_at": "Γ", "conduction_bottom_at": "zone-boundary point k = (0, 0.5, 1)", "least_direct_gap_eV": 3.35, "least_direct_gap_at": "zone-boundary point k = (0, 0.5, 1)"}, "structure": {"cell": {"a": 4.275, "c": 22.313}, "sites": [["K", "3a", 0, 0, 0], ["Pr", "3a", 0, 0, 0.4947], ["Se", "3a", 0, 0, 0.2367], ["S", "3a", 0, 0, 0.7605]], "relaxed_in": "r²SCAN+rVV10", "starting_structure": "a calculated one from the Alexandria database"}, "ground_state": {"method": "r²SCAN+rVV10", "program": "our DFT code", "energy_above_hull_meV_per_atom": 4, "band_gap_eV": 2.27, "magnetic_order_without_4f_moments": "none"}, "run_times": {"this_property": ["Our DFT code, HSE06 single point with band energies (4 atoms, 81 k-points, bands at 3 k-points): 37 s on 16 vCPUs (Intel Xeon)."]}}